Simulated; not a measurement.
{"title": "On NiCl₂(10-14), one Ni atom takes 2 I in exchange for the surface's halide", "sort": "ligand exchange", "process": "A model of a step in thermal atomic layer etching. Materials and reagents are varied systematically, so this pair needn't be a known or workable etch.", "surface": "NiCl₂(10-14). The reacting atom is one of the top Ni atoms, chosen for its low coordination. It starts with 5 Cl as neighbours, of which no Cl is terminal.", "notation": "Each energy is that of its equation's right side less the left, so it's negative where energy is released. What isn't in square brackets is a gas.", "series": [{"series": "On chlorides, heavier halides and chlorinated surfaces, a metal atom takes 2 I in exchange for the surface's halide", "what_changes": "the surface", "here": "NiCl₂(10-14)"}, {"series": "On the (10-14) face of a dichloride of the CdCl₂ type, a metal atom takes 2 I in exchange for the surface's halide", "what_changes": "the compound", "here": "NiCl₂"}, {"series": "On NiCl₂(10-14), one Ni atom takes 2 of an anionic ligand in exchange for the surface's halide", "what_changes": "the ligand", "here": "I"}, {"series": "On NiCl₂(10-14), one Ni atom takes one I after another", "what_changes": "their number", "here": 2}, {"series": "On chlorides, heavier halides and chlorinated surfaces, a metal atom takes as many I as its valence", "what_changes": "the surface", "here": "NiCl₂(10-14)"}], "method": {"slab": "The slab was cut from the crystal, at r²SCAN+rVV10's lattice, as a stoichiometric and nonpolar one whose ending the learned potential PET-MAD chose. Both its sides were relaxed in r²SCAN+rVV10 before its lowest atoms were held. Its ions start in high spin, all parallel. The searches for lower electronic states keep that order, and no Hubbard U is used. For this record DFT relaxed all but the 18 held atoms of the slab's 72 (Ni₂₄Cl₄₈), in a periodic cell of 12.48 by 12.48 Å at 112° (1.44 nm²) that is 27.5 Å high.", "dft": "Plane-wave PAW DFT in our DFT code, with a cutoff of 570 eV (around which the plane waves fade out), the Γ point alone, Gaussian smearing of 0.02 eV and a dipole correction. Each gas is one molecule in a box, at the same cutoff. Structures were converged on r²SCAN+rVV10's own forces, to 0.03 eV/Å unless a doubt says otherwise, by our optimiser, in which a learned potential only chooses the next point. Each energy is then a single point with a search for lower electronic states, magnetic ones included. The values in HSE06-D3(BJ), rev-vdW-DF2, RPBE and ωB97M-V are such single points on r²SCAN+rVV10's structures, and not those methods' own minima or saddles. RPBE has no dispersion term, so can put a state that dispersion binds, as it does a large adsorbed molecule, far too high.", "search": "Each changed surface was searched with the potential PET-MAD-S 1.6, learned from r²SCAN without spin, with D3(BJ) added, in 144 to 480 relaxations from random starts, short hot dynamics, ligands placed anew and hops of anions. That potential was shown Mg in place of Ni, and Zn for the reacting atom. The lowest forms were then annealed and ranked again by a second learned potential, for further starts. Only forms in which every ligand is whole and bonded to the reacting atom, and no other metal atom has moved by over 1.6 Å, were counted. Those counts include a deeper search, from new starts and with more moves of anions, for the surface with 2 I on its Ni atom and 2 Cl fewer and the surface without its Ni atom and 2 Cl. The vacancy was also searched without the limit on moves, which gained 0.1 eV at most. Molecules' shapes and spins were searched with the learned potential OrbMol-v2. DFT relaxed the lowest one or few of each, and its own lowest is given. A lower form may exist.", "crystal": "The bulk crystal is NiCl₂ in the space group R-3m, relaxed in r²SCAN+rVV10, with a 7×7×7 mesh of k-points. It starts as a ferromagnet, and its largest moment in μB ends at 1.7 in HSE06-D3(BJ), 1.5 in RPBE, 1.4 in rev-vdW-DF2, 1.6 in r²SCAN+rVV10 and 1.7 in ωB97M-V."}, "known_errors": ["This sort missed our check against the temperatures at which chlorosilanes and TiCl₄ begin to etch fluoride powders, which tests only an order. Over 17 cases, the energy of an atom's whole removal from one flat face in r²SCAN+rVV10 put 28 of 38 like pairs (74%) in the measured order, where the mark was 75% and chance gives 50%. Those cases rest on seven slabs, and no other ligand or sort of surface was tested.", "A search with twice the effort and another seed led DFT to a form of one of the changed surfaces over 0.1 eV lower in 11 of 46 repeated cases (by up to 1.33 eV). Those repeats were made without any deeper search. On halides, slabs with 1.5 to 2.1 times the atoms changed 12 cases' energies by 0.076 eV on average (2.1% of their mean size), and by at most 0.22. VASP, on the same structures and where it found the same total moments, changed 26 cases' energies by 0.035 eV on average (1.3% of their mean size), and by at most 0.18. A finer k-mesh changed 24 cases' energies by 0.007 eV on average (0.2% of their mean size), and by at most 0.08.", "With two or more ligands on the atom, one search alone can miss a far lower form. ", "Molecules and crystals passed our check of the changes between like cases, against measured or tabulated enthalpies, which include the vibrations that these energies lack. r²SCAN+rVV10's mean errors, with their shares of the enthalpies' mean size, were 0.17 eV (5%) for 19 sublimations of halides, 0.10 eV (9%) for 13 gaseous dimers and adducts, 0.31 eV (33%) for 9 gas reactions that each exchange two to four F for Cl (half of it from InF₃ alone) and 0.33 eV (35%) for 4 reactions that form gaseous acetylacetonates. In the first two groups its values mostly lie above the enthalpies. On r²SCAN+rVV10's structures the four shares were 4, 8, 50 and 52% in HSE06-D3(BJ); 11, 10, 39 and 46% in rev-vdW-DF2; 43, 42, 41 and 53% in RPBE; 4, 5, 35 and 24% in ωB97M-V.", "Energies are electronic ones, extrapolated to no smearing, with no zero-point, thermal or entropy terms and no spin–orbit coupling. They hold for this slab and coverage, and the slab's size wasn't varied for this case.", "These are differences between minima. No barrier was calculated, nor any decomposition of the ligands, and each gas is the one written molecule, though some would condense or form larger ones."], "values": [{"quantity": "energy to take up the last ligand from its acid", "definition": "[the surface with 1 I on its Ni atom and 1 Cl fewer] + HI → [the surface with 2 I on its Ni atom and 2 Cl fewer] + HCl", "eV": {"r²SCAN+rVV10": -0.11, "HSE06-D3(BJ)": -0.25, "rev-vdW-DF2": -0.24, "RPBE": -0.06, "ωB97M-V": -0.07}, "agreement": "The 4 methods with dispersion agree on the sign, and span 0.18 eV, or 164% of r²SCAN+rVV10's value. RPBE, without dispersion, has the same sign as r²SCAN+rVV10."}, {"quantity": "energy for the atom to leave with its ligands", "definition": "[the surface with 2 I on its Ni atom and 2 Cl fewer] → [the surface without its Ni atom and 2 Cl] + NiI₂", "eV": {"r²SCAN+rVV10": 3.19, "HSE06-D3(BJ)": 3.33, "rev-vdW-DF2": 2.71, "RPBE": 0.99, "ωB97M-V": 3.29}, "agreement": "The 4 methods with dispersion agree on the sign, and span 0.62 eV, or 19% of r²SCAN+rVV10's value. RPBE, without dispersion, has the same sign as r²SCAN+rVV10."}, {"quantity": "energy for the atom to leave as its plain halide", "definition": "[the starting surface] → [the surface without its Ni atom and 2 Cl] + NiCl₂", "eV": {"r²SCAN+rVV10": 3.42, "HSE06-D3(BJ)": 3.31, "rev-vdW-DF2": 2.75, "RPBE": 1.39, "ωB97M-V": 3.47}, "agreement": "The 4 methods with dispersion agree on the sign, and span 0.72 eV, or 21% of r²SCAN+rVV10's value. RPBE, without dispersion, has the same sign as r²SCAN+rVV10."}, {"quantity": "energy of the whole removal from this site", "definition": "[the starting surface] + 2 HI → [the surface without its Ni atom and 2 Cl] + NiI₂ + 2 HCl", "eV": {"r²SCAN+rVV10": 2.92, "HSE06-D3(BJ)": 2.82, "rev-vdW-DF2": 2.2, "RPBE": 0.83, "ωB97M-V": 3.1}, "agreement": "The 4 methods with dispersion agree on the sign, and span 0.90 eV, or 31% of r²SCAN+rVV10's value. RPBE, without dispersion, has the same sign as r²SCAN+rVV10."}, {"quantity": "energy of the whole removal from the bulk crystal", "definition": "[one Ni atom's share of the bulk crystal] + 2 HI → NiI₂ + 2 HCl", "eV": {"r²SCAN+rVV10": 2.11, "HSE06-D3(BJ)": 2.08, "rev-vdW-DF2": 1.49, "RPBE": 0.32, "ωB97M-V": 2.25}, "agreement": "The 4 methods with dispersion agree on the sign, and span 0.76 eV, or 36% of r²SCAN+rVV10's value. RPBE, without dispersion, has the same sign as r²SCAN+rVV10."}], "states": {"about": "All of these are r²SCAN+rVV10's, unless a key names another method. An atom's number is its place in the cell, and a bonded neighbour is any atom within about 1.3 times the sum of the covalent radii. Atoms' moments are Hirshfeld's. A slab's gap and edges are those of the whole thin slab at its k-points, surface states and underside included, so they aren't the material's own. Where a molecule has no bound empty level, its LUMO is a state of its box. The dipole is the whole cell's, and is positive where its positive end is on top. Numbers differ from state to state. Positions are those of the reacting atom, its ligands and their bonded neighbours, or of the atoms around a vacancy, with the vacuum along +z.", "each": [{"state": "the starting surface", "formula": "Ni₂₄Cl₄₈", "bonded_neighbours_Å": {"Ni23": "Cl61 2.30, Cl66 2.30, Cl48 2.32, Cl58 2.41, Cl57 2.41"}, "bonds_that_tie_it_to_the_surface_Å": {"Ni23": [2.3, 2.3, 2.32, 2.41, 2.41]}, "bader_charges_e": {"Ni23": 1.11}, "moments_muB": {"cell": 48.0, "Ni23": 1.62, "sizes on the other Ni": "1.59 to 1.62"}, "gap_eV": {"r²SCAN+rVV10": 1.77, "HSE06-D3(BJ)": 3.66}, "band_edges_from_the_vacuum_eV": {"r²SCAN+rVV10": {"highest_filled": -6.74, "lowest_empty": -4.97}, "HSE06-D3(BJ)": {"highest_filled": -7.54, "lowest_empty": -3.88}}, "dipole_e_Å": 0.0, "positions_Å": "Ni23 9.66 1.98 13.49; Cl48 9.74 2.10 11.17; Cl57 9.17 4.34 13.56; Cl58 12.03 2.41 13.56; Cl61 10.26 -0.20 13.86; Cl66 7.41 1.73 13.87"}, {"state": "the surface with 1 I on its Ni atom and 1 Cl fewer", "formula": "Ni₂₄ICl₄₇", "other_starts_relaxed_by_dft_lie_higher_by_eV": [0.0, 0.09, 0.09, 0.34], "bonded_neighbours_Å": {"Ni23": "Cl65 2.30, Cl48 2.33, Cl57 2.39, Cl58 2.43, I72 2.60"}, "bonds_that_tie_it_to_the_surface_Å": {"Ni23": [2.3, 2.33, 2.39, 2.43]}, "ligands'_bonds_to_metal_atoms_Å": ["I: I72–Ni23 2.60, I72–Ni24 2.60"], "rise_from_its_starting_place_Å": 0.07, "bader_charges_e": {"Ni23": 1.02, "I72": -0.34}, "moments_muB": {"cell": 48.0, "Ni23": 1.58, "I72": 0.25, "sizes on the other Ni": "1.58 to 1.62"}, "gap_eV": {"r²SCAN+rVV10": 1.51, "HSE06-D3(BJ)": 3.22}, "dipole_e_Å": 0.0}, {"state": "the surface with 2 I on its Ni atom and 2 Cl fewer", "formula": "Ni₂₄I₂Cl₄₆", "other_starts_relaxed_by_dft_lie_higher_by_eV": [0.03, 0.03, 0.05, 0.05], "bonded_neighbours_Å": {"Ni23": "Cl64 2.29, Cl48 2.34, Cl57 2.42, I71 2.62, I72 2.69"}, "bonds_that_tie_it_to_the_surface_Å": {"Ni23": [2.29, 2.34, 2.42]}, "ligands'_bonds_to_metal_atoms_Å": ["I: I71–Ni23 2.62, I71–Ni24 2.62", "I: I72–Ni19 2.75, I72–Ni23 2.69, I72–Ni24 2.69"], "rise_from_its_starting_place_Å": 0.14, "bader_charges_e": {"Ni23": 0.95, "I71": -0.34, "I72": -0.31, "sum over the ligands": -0.65}, "moments_muB": {"cell": 48.0, "Ni23": 1.55, "I71": 0.27, "I72": 0.3, "sizes on the other Ni": "1.55 to 1.62"}, "gap_eV": {"r²SCAN+rVV10": 1.21, "HSE06-D3(BJ)": 2.76}, "band_edges_from_the_vacuum_eV": {"r²SCAN+rVV10": {"highest_filled": -6.14, "lowest_empty": -4.93}, "HSE06-D3(BJ)": {"highest_filled": -6.61, "lowest_empty": -3.86}}, "dipole_e_Å": 0.04, "positions_Å": "Ni19 12.12 2.54 11.22; Ni23 9.55 2.07 13.62; Ni24 12.65 -0.01 13.62; Cl48 9.76 2.12 11.29; Cl57 9.08 4.44 13.58; Cl64 7.29 1.80 13.90; I71 10.13 -0.41 14.21; I72 12.16 2.61 13.96"}, {"state": "HI", "formula": "HI", "bonded_neighbours_Å": {"H1": "I2 1.61"}, "bader_charges_e": {"H1": -0.06, "I2": 0.06}}, {"state": "HCl", "formula": "HCl", "bonded_neighbours_Å": {"H1": "Cl2 1.28"}, "bader_charges_e": {"H1": 0.29, "Cl2": -0.29}}, {"state": "the surface without its Ni atom and 2 Cl", "formula": "Ni₂₃Cl₄₆", "other_starts_relaxed_by_dft_lie_higher_by_eV": [0.0, 1.11], "bonded_neighbours_Å": {"Cl47": "Ni19 2.32, Ni16 2.32", "Cl57": "Ni23 2.20, Ni19 2.41", "Cl56": "Ni22 2.20, Ni16 2.41", "Ni23": "Cl57 2.20, Cl59 2.24, Cl60 2.29, Cl58 2.30", "Ni22": "Cl56 2.20, Cl63 2.24, Cl54 2.29, Cl45 2.29", "Cl59": "Ni23 2.24, Ni17 2.34", "Ni21": "Cl52 2.36, Cl53 2.37, Cl55 2.38, Cl58 2.40, Cl33 2.40, Cl60 2.44", "Ni17": "Cl61 2.29, Cl33 2.32, Cl59 2.34, Cl48 2.39, Cl60 2.41"}, "moments_muB": {"cell": 46.0, "sizes on the other Ni": "1.59 to 1.64"}, "gap_eV": {"r²SCAN+rVV10": 1.41, "HSE06-D3(BJ)": 3.27}, "dipole_e_Å": 0.2, "positions_Å": "Ni17 15.47 -1.84 13.50; Ni21 15.00 0.59 11.11; Ni22 6.77 4.25 13.47; Ni23 12.85 0.17 13.47; Cl47 9.73 2.09 11.12; Cl56 8.97 4.28 13.61; Cl57 12.05 2.21 13.61; Cl59 13.18 -2.00 13.97"}, {"state": "NiI₂", "formula": "NiI₂", "other_starts_relaxed_by_dft_lie_higher_by_eV": [0.69], "bonded_neighbours_Å": {"Ni1": "I2 2.36, I3 2.36"}, "bader_charges_e": {"Ni1": 0.65, "I2": -0.33, "I3": -0.33}, "moments_muB": {"molecule": 2.0, "Ni1": 1.46, "I2": 0.27, "I3": 0.27}, "homo_lumo_gap_eV": {"r²SCAN+rVV10": 1.61, "HSE06-D3(BJ)": 2.78}, "positions_Å": "Ni1 8.00 8.00 8.00; I2 8.12 9.96 9.31; I3 7.89 6.04 6.69"}, {"state": "NiCl₂", "formula": "NiCl₂", "bonded_neighbours_Å": {"Ni1": "Cl3 2.04, Cl2 2.04"}, "bader_charges_e": {"Ni1": 0.99, "Cl3": -0.49}, "moments_muB": {"molecule": 2.0, "Ni1": 1.55, "Cl2": 0.22, "Cl3": 0.22}}]}, "run_times": ["r²SCAN+rVV10 relaxation in our DFT code, with the learned potential PET-MAD choosing the steps, 17 runs (69 to 72 atoms): 149 to 934 s each on 16 vCPUs (AMD EPYC, Intel Xeon).", "r²SCAN+rVV10 single point in our DFT code, with a search for lower electronic states, 17 runs (69 to 72 atoms): 85 to 335 s each on 16 vCPUs (AMD EPYC, Intel Xeon).", "search for low forms with the learned potential PET-MAD and D3(BJ), 5 runs (69 to 72 atoms): 386 to 751 s each on 16 vCPUs (AMD EPYC, Intel Xeon).", "search for low forms with the learned potential PET-MAD and D3(BJ), 3 runs (69 to 72 atoms): 618 to 865 s each on 32 vCPUs (AMD EPYC, Intel Xeon).", "rev-vdW-DF2 single point in our DFT code, with a search for lower electronic states, 5 runs (69 to 72 atoms): 80 to 227 s each on 16 vCPUs (AMD EPYC).", "RPBE single point in our DFT code, with a search for lower electronic states, 5 runs (69 to 72 atoms): 42 to 137 s each on 16 vCPUs (AMD EPYC, Intel Xeon).", "HSE06-D3(BJ) single point in our DFT code, with a search for lower electronic states, 4 runs (69 to 72 atoms): 21 to 25 s each on one H200.", "ωB97M-V single point in our DFT code, with a search for lower electronic states, 4 runs (69 to 72 atoms): 47 to 63 s each on one H200.", "anneals by molecular dynamics, and relaxations with a learned potential, and not DFT, 4 runs (69 to 72 atoms): 83 to 121 s each on one shared H100.", "HSE06-D3(BJ) single point in our DFT code, with a search for lower electronic states (72 atoms): 1,175 s on 16 vCPUs (AMD EPYC 9755).", "ωB97M-V single point in our DFT code, with a search for lower electronic states (72 atoms): 3,854 s on 16 vCPUs (Intel Xeon).", "search for a molecule's low forms with the learned potential OrbMol-v2, 4 runs (2 to 3 atoms): 9 to 17 s each on 8 vCPUs (AMD EPYC).", "r²SCAN+rVV10 relaxation of a molecule in our DFT code, with the learned potential OrbMol-v2 choosing the steps, 5 runs (2 to 3 atoms): 12 to 181 s each on 16 vCPUs (AMD EPYC, Intel Xeon).", "r²SCAN+rVV10 single point of a molecule in our DFT code, with a search for lower electronic states, 4 runs (2 to 3 atoms): 37 to 731 s each on 8 vCPUs (AMD EPYC, Intel Xeon).", "rev-vdW-DF2 single point of a molecule in our DFT code, with a search for lower electronic states, 3 runs (2 to 3 atoms): 21 to 54 s each on 8 vCPUs (AMD EPYC).", "RPBE single point of a molecule in our DFT code, with a search for lower electronic states, 3 runs (2 to 3 atoms): 9 to 25 s each on 8 vCPUs (AMD EPYC).", "HSE06-D3(BJ) single point of a molecule in our DFT code, with a search for lower electronic states, 2 runs (2 atoms): 17 to 23 s each on 8 vCPUs (AMD EPYC).", "ωB97M-V single point of a molecule in our DFT code, with a search for lower electronic states, 2 runs (2 atoms): 60 to 90 s each on 8 vCPUs (AMD EPYC).", "r²SCAN+rVV10 single point of a molecule in our DFT code, with a search for lower electronic states (3 atoms): 67 s on 16 vCPUs (AMD EPYC).", "rev-vdW-DF2 single point of a molecule in our DFT code, with a search for lower electronic states (3 atoms): 57 s on 16 vCPUs (Intel Xeon).", "RPBE single point of a molecule in our DFT code, with a search for lower electronic states (3 atoms): 50 s on 16 vCPUs (Intel Xeon).", "HSE06-D3(BJ) single point of a molecule in our DFT code, with a search for lower electronic states (3 atoms): 323 s on 16 vCPUs (AMD EPYC 9755).", "ωB97M-V single point of a molecule in our DFT code, with a search for lower electronic states (3 atoms): 145 s on 16 vCPUs (AMD EPYC).", "HSE06-D3(BJ) single point of a molecule in our DFT code, with a search for lower electronic states (3 atoms): 13 s on one H200.", "ωB97M-V single point of a molecule in our DFT code, with a search for lower electronic states (3 atoms): 22 s on one H200.", "r²SCAN+rVV10 single point of the bulk crystal in our DFT code, with a search for lower electronic states (3 atoms): 4 s on 16 vCPUs (AMD EPYC).", "rev-vdW-DF2 single point of the bulk crystal in our DFT code, with a search for lower electronic states (3 atoms): 5 s on 16 vCPUs (AMD EPYC).", "RPBE single point of the bulk crystal in our DFT code, with a search for lower electronic states (3 atoms): 4 s on 16 vCPUs (AMD EPYC).", "HSE06-D3(BJ) single point of the bulk crystal in our DFT code, with a search for lower electronic states (3 atoms): 46 s on 16 vCPUs (AMD EPYC).", "ωB97M-V single point of the bulk crystal in our DFT code, with a search for lower electronic states (3 atoms): 14 s on one H200."]}